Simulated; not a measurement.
{"formula": "NiMnPdS4", "space_group": "Imma", "property": "plasma frequency and Fermi velocity", "method": {"name": "r²SCAN", "program": "The DFT code and BoltzTraP2 26.3.1", "known_error": "In our tests on 28 metals, its plasma frequencies missed the measured ones by 13% in the median and were mostly too high, most of all in the magnets Fe and FeSn, at 1.7 and 2.6 times the measured."}, "notes": ["BoltzTraP2 interpolated the bands from 171 irreducible k-points. The sums over the Fermi surface are at 300 K, without spin–orbit coupling. The plasma frequency is Drude's, unscreened. All electrons are taken to have one mean free path λ, which isn't calculated. Correlations that make electrons heavier are left out.", "These are the figures of the magnetic order that is given, and can change much with that order.", "The remaining notes are on the crystal's structure and ground state.", "Without a U, r²SCAN can turn an insulating sulfide or selenide with moments into a metal, as r²SCAN did GaV₄S₈ in our tests, though most such metals had no gap in HSE06 either.", "r²SCAN can give a metal moments that are too large, or that the real one lacks, and can choose the wrong order."], "structure": {"cell": {"a": 6.891, "b": 6.976, "c": 9.71}, "sites": [["Ni", "4a", 0, 0, 0], ["Mn", "4c", 0.25, 0.25, 0.25], ["Pd", "4e", 0, 0.25, 0.6257], ["S", "8h", 0, 0.0217, 0.2347], ["S", "8i", 0.2233, 0.25, 0.0103]], "relaxed_in": "r²SCAN", "starting_structure": "a calculated one from the Alexandria database"}, "values": {"plasma_frequency_eV": 2.65, "rms_fermi_velocity_1e5_m_per_s": 3.41, "resistivity_times_mean_free_path_1e-16_ohm_m2": 25.8, "lowest_plasma_frequency_eV": 2.38, "highest_plasma_frequency_eV": 3.02, "resistivity_times_mean_free_path_along_best_axis_1e-16_ohm_m2": 20.6, "resistivity_times_mean_free_path_along_worst_axis_1e-16_ohm_m2": 31.3, "spin_polarisation_of_current_percent": 5}, "ground_state": {"method": "r²SCAN", "program": "dft", "energy_above_hull_meV_per_atom": 73, "magnetic_order": "ferrimagnetic"}, "notes_on_the_results": {"notes": ["The plasma frequency is 3.02 eV along a, 2.51 along b and 2.38 along c, with a root mean square of 2.65.", "The resistivity times λ is 20.6 × 10⁻¹⁶ Ω m² along a, 28.0 along b and 31.3 along c, with a harmonic mean of 25.8.", "The mean plasma frequency is 1.92 eV for the majority spin and 1.83 eV for the minority spin, which add in squares. In these sums the two spins have 0.11 and 0.27 states per eV and atom, with root-mean-square velocities of 4.52 and 2.81 × 10⁵ m/s. With one relaxation time, the current's spin polarisation is 5%, in favour of the majority spin."]}, "run_times": {"this_property": ["r²SCAN single point with band energies, 3 runs (14 atoms, 8×8×8 k-mesh, spin-polarised): from 20 s (bands at 58 k-points) to 61 s (bands at 320 k-points) on 16 vCPUs (AMD EPYC), summing to 2.0 min.", "BoltzTraP2, band interpolation and Boltzmann transport, 2 runs (14 atoms, 12 bands): 5 s (58 irreducible k-points) and 5 s (171 irreducible k-points) on 4 vCPUs (AMD EPYC).", "Together these used 33 vCPU-minutes."]}}